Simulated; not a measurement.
{"formula": "ZnNiP2O7", "space_group": "P-1", "property": "electric field gradients and quadrupole couplings", "method": {"name": "r²SCAN+U (U = 2.4 eV on Ni)", "program": "our DFT code", "known_error": "In our tests on 74 crystals, none a known magnet or with a U, 83 quadrupole couplings lay typically 10% from the measured ones, but small ones can be far off, and in four salts with nearly degenerate d orbitals Fe's Mössbauer splittings were mostly 1.6 to 3 times too large."}, "notes": ["The gradients are for atoms at rest. Vzz is the tensor's principal value of largest size. A coupling is the size of eQVzz/h, for the isotope's tabulated quadrupole moment Q (Stone, IAEA, INDC(NDS)-0833, 2021). A site's number counts its element's sites in the structure's order.", "The gradient at Ni is less sure than the known error says. In our repeats of gradients over 0.3 × 10²¹ V/m² that passed our other checks, our DFT code's and VASP's sizes differed by over a quarter at 17 of 48 sites of Ni and 12 of 44 of Ir, against 4% of all others.", "The gradients are those of the magnetic state, whose order, uneven filling of the orbitals or slight distortion can give a site a gradient or an asymmetry that the structure's symmetry forbids. Where it makes a site's atoms differ, the largest is given. An NQR line leaves out the hyperfine field of that order, which would split it.", "The remaining notes are on the crystal's structure and ground state.", "In our tests on oxides of divalent Mn or Ni, the gap in r²SCAN with a U was mostly too narrow, by up to 1.8 eV.", "r²SCAN+U can choose the wrong magnetic order, or give one to a crystal that really has none."], "caution": "Some of these results are doubtful; see the notes after them.", "structure": {"cell": {"a": 6.115, "b": 6.356, "c": 6.639, "alpha": 67.75, "beta": 79.3, "gamma": 80.77}, "sites": [["Zn", "2i", 0.0584, 0.2224, 0.2799], ["Ni", "2i", 0.3496, 0.4036, 0.7256], ["P", "2i", 0.1459, 0.7097, 0.2684], ["P", "2i", 0.411, 0.859, 0.8268], ["O", "2i", 0.0125, 0.4203, 0.7844], ["O", "2i", 0.0267, 0.8692, 0.3862], ["O", "2i", 0.2553, 0.8814, 0.045], ["O", "2i", 0.2798, 0.7175, 0.7578], ["O", "2i", 0.3278, 0.5419, 0.3865], ["O", "2i", 0.3642, 0.2678, 0.0968], ["O", "2i", 0.4255, 0.102, 0.6785]], "relaxed_in": "r²SCAN+U (U = 2.4 eV on Ni)", "starting_structure": "a calculated one from the Materials Project"}, "values": {"sites": {"Zn": {"Vzz_1e21_V_per_m2": 5.09, "asymmetry": 0.73, "Vzz_axis": "at 88° to its shortest bond (to O)", "isotope": "67Zn", "quadrupole_coupling_size_MHz": 15.0, "highest_NQR_line_MHz": 4.15}, "Ni": {"Vzz_1e21_V_per_m2": 6.03, "asymmetry": 0.06, "isotope": "61Ni", "quadrupole_coupling_size_MHz": 23.6, "highest_NQR_line_MHz": 11.8}, "P1": {"Vzz_1e21_V_per_m2": 4.31, "asymmetry": 0.07}, "P2": {"Vzz_1e21_V_per_m2": 7.21, "asymmetry": 0.49}, "O1": {"Vzz_1e21_V_per_m2": 8.55, "asymmetry": 0.45, "isotope": "17O", "quadrupole_coupling_size_MHz": 5.29, "highest_NQR_line_MHz": 1.53}, "O2": {"Vzz_1e21_V_per_m2": 8.69, "asymmetry": 0.94, "isotope": "17O", "quadrupole_coupling_size_MHz": 5.38, "highest_NQR_line_MHz": 1.44}, "O3": {"Vzz_1e21_V_per_m2": 13.1, "asymmetry": 0.41, "isotope": "17O", "quadrupole_coupling_size_MHz": 8.08, "highest_NQR_line_MHz": 2.35}, "O4": {"Vzz_1e21_V_per_m2": 9.81, "asymmetry": 0.7, "isotope": "17O", "quadrupole_coupling_size_MHz": 6.07, "highest_NQR_line_MHz": 1.69}, "O5": {"Vzz_1e21_V_per_m2": 8.62, "asymmetry": 0.84, "isotope": "17O", "quadrupole_coupling_size_MHz": 5.34, "highest_NQR_line_MHz": 1.45}, "O6": {"Vzz_1e21_V_per_m2": 9.49, "asymmetry": 1.0, "isotope": "17O", "quadrupole_coupling_size_MHz": 5.88, "highest_NQR_line_MHz": 1.56}, "O7": {"Vzz_1e21_V_per_m2": 9.54, "asymmetry": 0.38, "isotope": "17O", "quadrupole_coupling_size_MHz": 5.9, "highest_NQR_line_MHz": 1.72}}}, "ground_state": {"method": "r²SCAN+U", "program": "our DFT code", "energy_above_hull_meV_per_atom": 13, "magnetic_order": "antiferromagnetic"}, "notes_on_the_results": {"notes": ["Where the asymmetry is near 1, Vzz's sign and axis say little.", "The remaining notes are on the crystal's structure and ground state.", "The crystal lies 13 meV per atom above another structure of this formula, one from the Materials Project in space group P2_1/c."]}, "run_times": {"this_property": ["Our DFT code, r²SCAN+U single point with electric field gradients (44 atoms, 90 k-points, spin-polarised): 83 s on 16 vCPUs (AMD EPYC)."]}}